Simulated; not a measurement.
{"formula": "Li4SBr2", "space_group": "P4_122", "property": "refractive index and optical absorption", "method": {"name": "r²SCAN by independent particles, moved to HSE06's gap, without excitons, local fields, phonons or spin–orbit coupling", "program": "dft", "known_error": "In our tests on 54 crystals with direct gaps over 1.2 eV, it missed the refractive index measured below the gap by 3% on average, while Abbe numbers were about a quarter too high, and absorption near the edge was often only half the measured."}, "notes": ["The remaining notes are on the crystal's structure and ground state.", "The gap in r²SCAN is typically 20 to 30% too narrow, by our tests."], "structure": {"cell": {"a": 7.573, "c": 10.623}, "sites": [["Li", "8d", 0.0331, 0.2228, 0.2791], ["Li", "8d", 0.2246, 0.4617, 0.4961], ["S", "4a", 0, 0.7486, 0], ["Br", "4b", 0.5, 0.743, 0], ["Br", "4c", 0.7535, 0.7535, 0.375]], "relaxed_in": "r²SCAN", "starting_structure": "a calculated one from the Alexandria database"}, "values": {"refractive_index_at_long_wavelengths": 1.74, "electronic_permittivity": 3.03, "refractive_index_at_589_nm": 1.78, "refractive_index_at_589_nm_by_polarisation": {"across c": 1.78, "along c": 1.77}, "birefringence_at_long_wavelengths": 0.001, "birefringence_at_589_nm": 0.0, "abbe_number": 31, "onset_of_direct_absorption_at_1_per_μm_eV": 4.58, "onset_above_band_gap_eV": 0.39, "onset_of_direct_absorption_at_10_per_μm_eV": 5.93, "direct_absorption_at_589_nm_per_μm": 0, "efficiency_of_an_ideal_solar_cell_0.5_μm_thick_by_direct_absorption_percent": 0.0}, "ground_state": {"method": "r²SCAN", "program": "dft", "energy_above_hull_meV_per_atom": 57, "magnetic_order": "none"}, "notes_on_the_results": {"notes": ["Every transition is moved up by 0.53 eV, which makes the least direct gap 4.19 eV, as in HSE06. That is also its band gap.", "The transition across r²SCAN's least direct gap, at Γ, is weak: its Kane energy 2|p|²/m is 0.16 eV, as a mean over polarisations (0.00 across c and 0.49 along c). The first transition at that point whose mean Kane energy is 1 eV or more lies 1.16 eV higher.", "Direct absorption that is under 1 per μm, but can still matter in a thick piece, begins at the least direct gap of 4.19 eV.", "Some polarisation reaches 1 per μm at 4.51 eV, and at 4.73 eV all of them do, a spread of 0.22 eV. By axis, it is first reached at 4.73 eV across c and 4.51 eV along c.", "Up to 11 eV, the mean ε₂, smoothed by 0.1 eV, has peaks of 5.4 at 7.9 eV, 5.1 at 8.6 eV and 4.7 at 10.6 eV.", "The onsets share the error of HSE06's gap. In our tests on crystals other than halides to which it gave 4 to 6 eV, HSE06 missed 14 measured band gaps by 0.4 eV on average, nearly always too narrow, and 28 edges of absorption by as much, either way."]}, "run_times": {"this_property": ["HSE06 single point with band energies (28 atoms, 8 k-points, bands at 3 k-points): 28 s on 16 vCPUs (Intel Xeon).", "r²SCAN single point with independent-particle optics (28 atoms, 36 k-points, 18-point k-mesh for the optics, 179 bands, k·p interpolation between the k-points): 1.8 min on 4 vCPUs (Intel Xeon).", "r²SCAN single point with independent-particle optics (28 atoms, 36 k-points, 1 k-point for the optics, 59 empty bands): 41 s on 4 vCPUs (Intel Xeon).", "Together these used 17 vCPU-minutes."]}}